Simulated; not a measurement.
{"formula": "MoO3", "space_group": "Pnma", "property": "an error bar on a formation energy", "method": {"name": "BEEF-vdW's ensemble, starting from the crystal as relaxed in r²SCAN+rVV10", "program": "VASP 6.6.1", "settings": {"compare": "elements"}, "run_in": "BEEF-vdW", "as_run": ["Energies in BEEF-vdW, by VASP. Each spread is one standard deviation over its ensemble of functionals, with the structures and densities held.", "The crystal was relaxed again in BEEF-vdW, without spin, as its ground state had no moments, and its volume grew by 16.2%."], "by_quantity": ["formation energy: BEEF-vdW, with its ensemble's spread"], "in_general": "The crystal, its elements and competing phases are relaxed in BEEF-vdW, a trained functional with an ensemble of variants (Wellendorff et al., 2012). Of our 124 nonmagnetic compounds, 65% had a measured enthalpy within one spread. BEEF-vdW's formation enthalpies were 0.18 eV per atom too shallow for insulators, 0.12 for carbides, nitrides and borides, and about right for intermetallics. The spread misses errors that all variants share, as in NiO. VASP gives the energies, their parts, forces and stresses, and ASE makes the ensemble's members from the parts. Our own scripts step the structures to their minima, take differences between phases, and work out the members' spread and shares."}, "notes": ["Energies in BEEF-vdW, by VASP. Each spread is one standard deviation over its ensemble of functionals, with the structures and densities held.", "It wasn't set against any competing phase."], "caution": "Some of these results are doubtful; see the notes after them.", "values": {"formation_energy_in_BEEF-vdW_in_eV_per_atom": "-1.913 (relaxed again to an a axis 13% longer than its ground state's)", "spread_of_the_formation_energy_over_BEEF-vdW's_ensemble_in_eV_per_atom": "0.222 (relaxed again to an a axis 13% longer than its ground state's)"}, "structure": {"cell": {"a": 13.766, "b": 3.677, "c": 3.907}, "sites": [["Mo", "4c", 0.105, 0.25, 0.0779], ["O", "4c", 0.0889, 0.25, 0.5205], ["O", "4c", 0.2256, 0.25, 0.0345], ["O", "4c", 0.4338, 0.25, 0.4999]], "relaxed_in": "r²SCAN+rVV10", "starting_structure": "a measured one from the Crystallography Open Database"}, "notes_on_the_results": {"notes": ["The crystal was relaxed again in BEEF-vdW, without spin, as its ground state had no moments, and its volume grew by 16.2%.", "Formation energy: −1.913 eV per atom, with a spread of 0.222, from bcc Mo (space group Im-3m) and O₂ molecules.", "In BEEF-vdW the crystal relaxed again to an a axis 13% longer than its ground state's. So a difference from a value for the ground state's structure may be partly the structure's."], "on_the_method": {"uncertainty_of_the_calculation": {"formation energy": "0.22 eV per atom"}}}, "run_times": {"this_calculation": ["VASP, BEEF-vdW single point (16 atoms, 24 k-points, light settings): 82 s on 32 vCPUs (AMD EPYC).", "The learned potential PET-OMat, finite-difference Hessian to precondition DFT's relaxation, 3 runs (16 atoms): 8 to 10 s each on 4 vCPUs (AMD EPYC), summing to 27 s.", "VASP, BEEF-vdW relaxation, 3 runs (16 atoms): from 2.2 min (24 k-points, 3 steps) to 6.4 min (24 k-points, 10 steps) on 32 vCPUs, summing to 12 min.", "VASP, BEEF-vdW single point with its error ensemble (16 atoms, 80 k-points): 99 s on 32 vCPUs (Intel Xeon).", "VASP, BEEF-vdW single point with its error ensemble, 2 runs: 14 s (1 atom, 19×19×19 k-mesh) and 4.4 min (2 atoms, 1 k-point, spin-polarised) on 16 vCPUs (AMD EPYC).", "Together these used 9.2 vCPU-hours."]}}